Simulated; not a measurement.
{"formula": "RbHf2Br9", "space_group": "P2/c", "property": "effective masses", "method": {"name": "r²SCAN+rVV10 without spin–orbit coupling or phonons, as the bare bands' conductivity masses, averaged over each edge's carriers at 300 K", "program": "The DFT code and BoltzTraP2 26.3.1", "known_error": "We have no test on bands as narrow as its holes', whose masses depend strongly on the functional, and whose real carriers often hop as small polarons, while in our tests the electrons' masses of 12 semiconductors were 8% off HSE06's."}, "notes": ["A carrier's mass is the harmonic mean over directions.", "The distance to the next band is the least at one k-point, among the states within 0.1 eV of the edge.", "Coordinates of k are in the reciprocal axes of the conventional cell.", "The remaining notes are on the crystal's structure and ground state.", "The gap of a halide in r²SCAN+rVV10 is typically 25 to 35% too narrow, by our tests."], "caution": "Some of these results are doubtful; see the notes after them.", "structure": {"cell": {"a": 9.884, "b": 6.639, "c": 12.816, "beta": 112.66}, "sites": [["Rb", "2e", 0, 0.0885, 0.25], ["Hf", "4g", 0.3222, 0.2433, 0.6315], ["Br", "2f", 0.5, 0.4535, 0.25], ["Br", "4g", 0.1034, 0.3977, 0.6552], ["Br", "4g", 0.2001, 0.0884, 0.0548], ["Br", "4g", 0.2904, 0.4007, 0.4469], ["Br", "4g", 0.4124, 0.0873, 0.8464]], "relaxed_in": "r²SCAN+rVV10", "starting_structure": "a calculated one from the Materials Project"}, "values": {"electron_mass_mₑ": 3.0, "electron_masses_by_direction_mₑ": {"at 10° from the normal to the bc plane": 1.7, "at 10° from c": 3.5, "along b": 7.1}, "electron_density_of_states_mass_mₑ": 3.4, "effective_density_of_conduction_states_at_300_K_per_cm3": 1.6e+20, "conduction_bottom_at": "zone-boundary point k = (0.5, 0, 0)", "distance_to_the_next_conduction_band_eV": 0.06, "hole_mass_mₑ": 4.3, "hole_masses_by_direction_mₑ": {"at 16° from a": 2.9, "along b": 4.4, "at 16° from the normal to the ab plane": 8.2}, "hole_density_of_states_mass_mₑ": 5.0, "effective_density_of_valence_states_at_300_K_per_cm3": 2.8e+20, "valence_top_at": "near k = (0, 0.42, 0)", "distance_to_the_next_valence_band_eV": 0.0}, "ground_state": {"method": "r²SCAN+rVV10", "program": "dft", "energy_above_hull_meV_per_atom": 3, "magnetic_order": "none"}, "notes_on_the_results": {"notes": ["With spin–orbit coupling the valence top is at Γ, so the holes' masses may differ from these."]}, "run_times": {"this_property": ["r²SCAN+rVV10 single point with band energies, 6 runs (24 atoms, 12 k-points): from 11 s (bands at 13 k-points) to 66 s (bands at 320 k-points) on 16 vCPUs (AMD EPYC), summing to 4.1 min.", "r²SCAN+rVV10 single point with band energies (24 atoms, 12 k-points, bands at 1 k-point): 21 s on 4 vCPUs (AMD EPYC).", "BoltzTraP2, band interpolation and Boltzmann transport (24 atoms, 18 bands, 467 irreducible k-points): 20 s on 4 vCPUs (Intel Xeon).", "Together these used 69 vCPU-minutes."]}}